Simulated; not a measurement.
{"series": "Core levels after adsorption of EtOH on bare oxides", "what_changes": "the oxide", "about": "These values are gathered from the members' own records, and the series may have further members that aren't given here. A pair of members is compared in the methods that have both. The methods disagree on it if two put it in opposite orders, each by more than any stated margin, and it's otherwise too close to tell if one is within that margin. Signs are counted likewise. A percentage is null where the mean size is within the margin. Agreement between methods doesn't show that they're right.", "quantities": [{"quantity": "O 1s binding energy from the clean face's vacuum level, in eV", "methods_and_checks": ["Plane-wave PAW DFT in VASP 6.6.1, as the difference of total energies with and without a core hole, corrected on a surface for the hole's periodic images. Each functional takes the same structure, which r²SCAN+rVV10 in our DFT code relaxed, mostly from a learned potential's proposal. Each element's binding energies are tied to one measured line, so the functionals' agreement on their size shows little, and it's their changes between members that test them. The runs have a frozen core, and on our test molecules r²SCAN's 2p shifts of Al, Si, P and S were on average 6 to 7% larger than all-electron PySCF's, by up to 0.6 eV, and some metals' were off by as large a share or more. A small shift whose initial- and final-state parts nearly cancel can be off by a larger one. A member with unlike atoms of an element gives the sort that its note names. Unless the quantity names an element, that atom can be of another element from one member to the next, as the one that binds comes first. Outside metals each face has its own zero, its vacuum level, so a change of binding energy between faces includes that of their potentials, and spectra wouldn't show it as it stands. Members can differ in their site and coverage, and their own records have the known errors."], "members": [{"member": "bare MgO(100)", "note": "1s of O in EtOH, bonded to H and C, and to Mg of the surface", "r²SCAN": 537.32, "HSE06": 537.3, "PBEsol": 537.35}, {"member": "bare α-Al₂O₃(0001)", "note": "1s of O in EtOH, bonded to H and C, and to Al of the surface", "r²SCAN": 539.88, "HSE06": 539.88, "PBEsol": 539.87}, {"member": "bare anatase TiO₂(101)", "note": "1s of O in EtOH, bonded to H and C, and to Ti of the surface", "r²SCAN": 538.86, "HSE06": 538.92, "PBEsol": 538.82}, {"member": "bare Cu₂O(111)", "note": "1s of O in EtOH, bonded to H and C, and to Cu of the surface; its own record has a doubt; its sort is unchecked against measurements", "r²SCAN": 538.71, "HSE06": 538.72, "PBEsol": 538.74}, {"member": "bare wurtzite ZnO(10-10)", "note": "1s of O in EtOH, bonded to H and C, and to Zn of the surface", "r²SCAN": 537.93, "HSE06": 537.92, "PBEsol": 537.95}, {"member": "bare β-Ga₂O₃(010)", "note": "1s of O in EtOH, bonded to H and C, and to Ga of the surface; its sort is unchecked against measurements", "r²SCAN": 538.75, "HSE06": 538.76, "PBEsol": 538.78}, {"member": "bare monoclinic ZrO₂(-111)", "note": "1s of O in EtOH, bonded to H and C, and to Zr of the surface; its sort is unchecked against measurements", "r²SCAN": 537.7, "HSE06": 537.7, "PBEsol": 537.75}, {"member": "bare bixbyite In₂O₃(111)", "note": "1s of O in EtOH, bonded to H and C, and to In of the surface", "r²SCAN": 538.06, "HSE06": 538.04, "PBEsol": 538.05}, {"member": "bare monoclinic HfO₂(-111)", "note": "1s of O in EtOH, bonded to H and C, and to Hf of the surface; its sort is unchecked against measurements", "r²SCAN": 537.75, "HSE06": 537.74, "PBEsol": 537.81}], "agreement": {"margin": 0.1, "all methods": {"on_each_member's_sign": {"agree": 9, "disagree": 0}, "on_each_pair's_order": {"agree": 31, "disagree": 0, "too_close_to_tell": 5}}, "HSE06 against r²SCAN": {"on_each_member's_sign": {"agree": 9, "disagree": 0}, "on_each_pair's_order": {"agree": 34, "disagree": 0, "too_close_to_tell": 2}, "mean_difference": 0.00222, "mean_absolute_difference_as_percent_of_the_mean_size": 0.0, "mean_absolute_difference_in_changes_between_members_as_percent_of_their_mean_size": 2.8}, "PBEsol against r²SCAN": {"on_each_member's_sign": {"agree": 9, "disagree": 0}, "on_each_pair's_order": {"agree": 31, "disagree": 0, "too_close_to_tell": 5}, "mean_difference": 0.0178, "mean_absolute_difference_as_percent_of_the_mean_size": 0.0, "mean_absolute_difference_in_changes_between_members_as_percent_of_their_mean_size": 4.1}}}, {"quantity": "shift from free EtOH's O bonded to H and C, in eV", "methods_and_checks": ["Plane-wave PAW DFT in VASP 6.6.1, as the difference of total energies with and without a core hole, corrected on a surface for the hole's periodic images. Each functional takes the same structure, which r²SCAN+rVV10 in our DFT code relaxed, mostly from a learned potential's proposal. Each element's binding energies are tied to one measured line, so the functionals' agreement on their size shows little, and it's their changes between members that test them. The runs have a frozen core, and on our test molecules r²SCAN's 2p shifts of Al, Si, P and S were on average 6 to 7% larger than all-electron PySCF's, by up to 0.6 eV, and some metals' were off by as large a share or more. A small shift whose initial- and final-state parts nearly cancel can be off by a larger one. A member with unlike atoms of an element gives the sort that its note names. Unless the quantity names an element, that atom can be of another element from one member to the next, as the one that binds comes first. Outside metals each face has its own zero, its vacuum level, so a change of binding energy between faces includes that of their potentials, and spectra wouldn't show it as it stands. Members can differ in their site and coverage, and their own records have the known errors."], "members": [{"member": "bare MgO(100)", "note": "1s of O in EtOH, bonded to H and C, and to Mg of the surface; counted from free EtOH's O bonded to H and C", "r²SCAN": -1.44, "HSE06": -1.47, "PBEsol": -1.48}, {"member": "bare α-Al₂O₃(0001)", "note": "1s of O in EtOH, bonded to H and C, and to Al of the surface; counted from free EtOH's O bonded to H and C", "r²SCAN": 1.12, "HSE06": 1.12, "PBEsol": 1.04}, {"member": "bare anatase TiO₂(101)", "note": "1s of O in EtOH, bonded to H and C, and to Ti of the surface; counted from free EtOH's O bonded to H and C", "r²SCAN": 0.09, "HSE06": 0.16, "PBEsol": -0.02}, {"member": "bare Cu₂O(111)", "note": "1s of O in EtOH, bonded to H and C, and to Cu of the surface; counted from free EtOH's O bonded to H and C; its own record has a doubt; its sort is unchecked against measurements", "r²SCAN": -0.05, "HSE06": -0.04, "PBEsol": -0.09}, {"member": "bare wurtzite ZnO(10-10)", "note": "1s of O in EtOH, bonded to H and C, and to Zn of the surface; counted from free EtOH's O bonded to H and C", "r²SCAN": -0.84, "HSE06": -0.84, "PBEsol": -0.89}, {"member": "bare β-Ga₂O₃(010)", "note": "1s of O in EtOH, bonded to H and C, and to Ga of the surface; counted from free EtOH's O bonded to H and C; its sort is unchecked against measurements", "r²SCAN": -0.01, "HSE06": 0.0, "PBEsol": -0.05}, {"member": "bare monoclinic ZrO₂(-111)", "note": "1s of O in EtOH, bonded to H and C, and to Zr of the surface; counted from free EtOH's O bonded to H and C; its sort is unchecked against measurements", "r²SCAN": -1.07, "HSE06": -1.06, "PBEsol": -1.08}, {"member": "bare bixbyite In₂O₃(111)", "note": "1s of O in EtOH, bonded to H and C, and to In of the surface; counted from free EtOH's O bonded to H and C", "r²SCAN": -0.71, "HSE06": -0.72, "PBEsol": -0.78}, {"member": "bare monoclinic HfO₂(-111)", "note": "1s of O in EtOH, bonded to H and C, and to Hf of the surface; counted from free EtOH's O bonded to H and C; its sort is unchecked against measurements", "r²SCAN": -1.01, "HSE06": -1.02, "PBEsol": -1.02}], "agreement": {"margin": 0.1, "all methods": {"on_each_member's_sign": {"agree": 6, "disagree": 0, "too_close_to_tell": 3}, "on_each_pair's_order": {"agree": 32, "disagree": 0, "too_close_to_tell": 4}}, "HSE06 against r²SCAN": {"on_each_member's_sign": {"agree": 6, "disagree": 0, "too_close_to_tell": 3}, "on_each_pair's_order": {"agree": 33, "disagree": 0, "too_close_to_tell": 3}, "mean_difference": 0.00556, "mean_absolute_difference_as_percent_of_the_mean_size": 2.4, "mean_absolute_difference_in_changes_between_members_as_percent_of_their_mean_size": 3.1}, "PBEsol against r²SCAN": {"on_each_member's_sign": {"agree": 6, "disagree": 0, "too_close_to_tell": 3}, "on_each_pair's_order": {"agree": 32, "disagree": 0, "too_close_to_tell": 4}, "mean_difference": -0.05, "mean_absolute_difference_as_percent_of_the_mean_size": 7.1, "mean_absolute_difference_in_changes_between_members_as_percent_of_their_mean_size": 4.1}}}, {"quantity": "C 1s binding energy from the clean face's vacuum level, in eV", "methods_and_checks": ["Plane-wave PAW DFT in VASP 6.6.1, as the difference of total energies with and without a core hole, corrected on a surface for the hole's periodic images. Each functional takes the same structure, which r²SCAN+rVV10 in our DFT code relaxed, mostly from a learned potential's proposal. Each element's binding energies are tied to one measured line, so the functionals' agreement on their size shows little, and it's their changes between members that test them. The runs have a frozen core, and on our test molecules r²SCAN's 2p shifts of Al, Si, P and S were on average 6 to 7% larger than all-electron PySCF's, by up to 0.6 eV, and some metals' were off by as large a share or more. A small shift whose initial- and final-state parts nearly cancel can be off by a larger one. A member with unlike atoms of an element gives the sort that its note names. Unless the quantity names an element, that atom can be of another element from one member to the next, as the one that binds comes first. Outside metals each face has its own zero, its vacuum level, so a change of binding energy between faces includes that of their potentials, and spectra wouldn't show it as it stands. Members can differ in their site and coverage, and their own records have the known errors."], "members": [{"member": "bare MgO(100)", "note": "1s of C in EtOH, bonded to 2 H, O and C", "r²SCAN": 291.34, "HSE06": 291.39, "PBEsol": 291.29}, {"member": "bare α-Al₂O₃(0001)", "note": "1s of C in EtOH, bonded to 2 H, O and C", "r²SCAN": 292.58, "HSE06": 292.66, "PBEsol": 292.51}, {"member": "bare anatase TiO₂(101)", "note": "1s of C in EtOH, bonded to 2 H, O and C", "r²SCAN": 292.16, "HSE06": 292.26, "PBEsol": 292.08}, {"member": "bare Cu₂O(111)", "note": "1s of C in EtOH, bonded to 2 H, O and C; its own record has a doubt; its sort is unchecked against measurements. Its energy was slow to settle, probably as electrons drifted into a level that the hole pulls down, so every functional's value may include some or all of that transfer.", "HSE06": 292.25, "PBEsol": 292.06}, {"member": "bare wurtzite ZnO(10-10)", "note": "1s of C in EtOH, bonded to 2 H, O and C", "r²SCAN": 292.03, "HSE06": 292.11, "PBEsol": 291.95}, {"member": "bare β-Ga₂O₃(010)", "note": "1s of C in EtOH, bonded to 2 H, O and C; its sort is unchecked against measurements", "r²SCAN": 292.63, "HSE06": 292.7, "PBEsol": 292.57}, {"member": "bare monoclinic ZrO₂(-111)", "note": "1s of C in EtOH, bonded to 2 H, O and C; its sort is unchecked against measurements", "r²SCAN": 291.82, "HSE06": 291.88, "PBEsol": 291.77}, {"member": "bare bixbyite In₂O₃(111)", "note": "1s of C in EtOH, bonded to 2 H, O and C", "r²SCAN": 292.1, "HSE06": 292.15, "PBEsol": 292.02}, {"member": "bare monoclinic HfO₂(-111)", "note": "1s of C in EtOH, bonded to 2 H, O and C; its sort is unchecked against measurements", "r²SCAN": 291.89, "HSE06": 291.95, "PBEsol": 291.84}]}, {"quantity": "shift from free EtOH's C bonded to 2 H, O and C, in eV", "methods_and_checks": ["Plane-wave PAW DFT in VASP 6.6.1, as the difference of total energies with and without a core hole, corrected on a surface for the hole's periodic images. Each functional takes the same structure, which r²SCAN+rVV10 in our DFT code relaxed, mostly from a learned potential's proposal. Each element's binding energies are tied to one measured line, so the functionals' agreement on their size shows little, and it's their changes between members that test them. The runs have a frozen core, and on our test molecules r²SCAN's 2p shifts of Al, Si, P and S were on average 6 to 7% larger than all-electron PySCF's, by up to 0.6 eV, and some metals' were off by as large a share or more. A small shift whose initial- and final-state parts nearly cancel can be off by a larger one. A member with unlike atoms of an element gives the sort that its note names. Unless the quantity names an element, that atom can be of another element from one member to the next, as the one that binds comes first. Outside metals each face has its own zero, its vacuum level, so a change of binding energy between faces includes that of their potentials, and spectra wouldn't show it as it stands. Members can differ in their site and coverage, and their own records have the known errors."], "members": [{"member": "bare MgO(100)", "note": "1s of C in EtOH, bonded to 2 H, O and C; counted from free EtOH's C bonded to 2 H, O and C", "r²SCAN": -1.0, "HSE06": -0.99, "PBEsol": -1.06}, {"member": "bare α-Al₂O₃(0001)", "note": "1s of C in EtOH, bonded to 2 H, O and C; counted from free EtOH's C bonded to 2 H, O and C", "r²SCAN": 0.24, "HSE06": 0.28, "PBEsol": 0.16}, {"member": "bare anatase TiO₂(101)", "note": "1s of C in EtOH, bonded to 2 H, O and C; counted from free EtOH's C bonded to 2 H, O and C", "r²SCAN": -0.18, "HSE06": -0.12, "PBEsol": -0.28}, {"member": "bare Cu₂O(111)", "note": "1s of C in EtOH, bonded to 2 H, O and C; counted from free EtOH's C bonded to 2 H, O and C; its own record has a doubt; its sort is unchecked against measurements. Its energy was slow to settle, probably as electrons drifted into a level that the hole pulls down, so every functional's value may include some or all of that transfer.", "HSE06": -0.13, "PBEsol": -0.3}, {"member": "bare wurtzite ZnO(10-10)", "note": "1s of C in EtOH, bonded to 2 H, O and C; counted from free EtOH's C bonded to 2 H, O and C", "r²SCAN": -0.31, "HSE06": -0.27, "PBEsol": -0.41}, {"member": "bare β-Ga₂O₃(010)", "note": "1s of C in EtOH, bonded to 2 H, O and C; counted from free EtOH's C bonded to 2 H, O and C; its sort is unchecked against measurements", "r²SCAN": 0.29, "HSE06": 0.32}, {"member": "bare monoclinic ZrO₂(-111)", "note": "1s of C in EtOH, bonded to 2 H, O and C; counted from free EtOH's C bonded to 2 H, O and C; its sort is unchecked against measurements", "r²SCAN": -0.52, "HSE06": -0.5, "PBEsol": -0.59}, {"member": "bare bixbyite In₂O₃(111)", "note": "1s of C in EtOH, bonded to 2 H, O and C; counted from free EtOH's C bonded to 2 H, O and C", "r²SCAN": -0.24, "HSE06": -0.23, "PBEsol": -0.34}, {"member": "bare monoclinic HfO₂(-111)", "note": "1s of C in EtOH, bonded to 2 H, O and C; counted from free EtOH's C bonded to 2 H, O and C; its sort is unchecked against measurements", "r²SCAN": -0.45, "HSE06": -0.43, "PBEsol": -0.52}]}, {"quantity": "shift from free EtOH's C bonded to 3 H and C, in eV", "methods_and_checks": ["Plane-wave PAW DFT in VASP 6.6.1, as the difference of total energies with and without a core hole, corrected on a surface for the hole's periodic images. Each functional takes the same structure, which r²SCAN+rVV10 in our DFT code relaxed, mostly from a learned potential's proposal. Each element's binding energies are tied to one measured line, so the functionals' agreement on their size shows little, and it's their changes between members that test them. The runs have a frozen core, and on our test molecules r²SCAN's 2p shifts of Al, Si, P and S were on average 6 to 7% larger than all-electron PySCF's, by up to 0.6 eV, and some metals' were off by as large a share or more. A small shift whose initial- and final-state parts nearly cancel can be off by a larger one. A member with unlike atoms of an element gives the sort that its note names. Unless the quantity names an element, that atom can be of another element from one member to the next, as the one that binds comes first. Outside metals each face has its own zero, its vacuum level, so a change of binding energy between faces includes that of their potentials, and spectra wouldn't show it as it stands. Members can differ in their site and coverage, and their own records have the known errors."], "members": [{"member": "bare MgO(100)", "note": "1s of C in EtOH, bonded to 3 H and C; counted from free EtOH's C bonded to 3 H and C", "r²SCAN": -0.79, "HSE06": -0.78, "PBEsol": -0.85}, {"member": "bare α-Al₂O₃(0001)", "note": "1s of C in EtOH, bonded to 3 H and C; counted from free EtOH's C bonded to 3 H and C", "PBEsol": -0.27}, {"member": "bare anatase TiO₂(101)", "note": "1s of C in EtOH, bonded to 3 H and C; counted from free EtOH's C bonded to 3 H and C", "r²SCAN": -0.32, "HSE06": -0.28, "PBEsol": -0.4}, {"member": "bare Cu₂O(111)", "note": "1s of C in EtOH, bonded to 3 H and C; counted from free EtOH's C bonded to 3 H and C; its own record has a doubt; its sort is unchecked against measurements", "r²SCAN": -0.38, "HSE06": -0.32, "PBEsol": -0.47}, {"member": "bare wurtzite ZnO(10-10)", "note": "1s of C in EtOH, bonded to 3 H and C; counted from free EtOH's C bonded to 3 H and C", "r²SCAN": -0.49, "HSE06": -0.44, "PBEsol": -0.61}, {"member": "bare β-Ga₂O₃(010)", "note": "1s of C in EtOH, bonded to 3 H and C; counted from free EtOH's C bonded to 3 H and C; its sort is unchecked against measurements", "r²SCAN": 0.12, "HSE06": 0.15, "PBEsol": 0.03}, {"member": "bare monoclinic ZrO₂(-111)", "note": "1s of C in EtOH, bonded to 3 H and C; counted from free EtOH's C bonded to 3 H and C; its sort is unchecked against measurements", "r²SCAN": -0.35, "HSE06": -0.33, "PBEsol": -0.42}, {"member": "bare bixbyite In₂O₃(111)", "note": "1s of C in EtOH, bonded to 3 H and C; counted from free EtOH's C bonded to 3 H and C", "r²SCAN": -0.19, "HSE06": -0.17, "PBEsol": -0.3}, {"member": "bare monoclinic HfO₂(-111)", "note": "1s of C in EtOH, bonded to 3 H and C; counted from free EtOH's C bonded to 3 H and C; its sort is unchecked against measurements", "r²SCAN": -0.27, "HSE06": -0.25, "PBEsol": -0.35}]}, {"quantity": "shift from the substrate's own line, of a surface atom that the species has changed, in eV", "methods_and_checks": ["Plane-wave PAW DFT in VASP 6.6.1, as the difference of total energies with and without a core hole, corrected on a surface for the hole's periodic images. Each functional takes the same structure, which r²SCAN+rVV10 in our DFT code relaxed, mostly from a learned potential's proposal. Each element's binding energies are tied to one measured line, so the functionals' agreement on their size shows little, and it's their changes between members that test them. The runs have a frozen core, and on our test molecules r²SCAN's 2p shifts of Al, Si, P and S were on average 6 to 7% larger than all-electron PySCF's, by up to 0.6 eV, and some metals' were off by as large a share or more. A small shift whose initial- and final-state parts nearly cancel can be off by a larger one. A member with unlike atoms of an element gives the sort that its note names. Unless the quantity names an element, that atom can be of another element from one member to the next, as the one that binds comes first. Outside metals each face has its own zero, its vacuum level, so a change of binding energy between faces includes that of their potentials, and spectra wouldn't show it as it stands. Members can differ in their site and coverage, and their own records have the known errors."], "members": [{"member": "bare MgO(100)", "note": "2p3/2 of surface Mg bonded to 5 O, and to O of the species", "r²SCAN": 0.55, "HSE06": 0.6, "PBEsol": 0.55}, {"member": "bare α-Al₂O₃(0001)", "note": "2p3/2 of surface Al bonded to 3 O, and to O of the species", "r²SCAN": -0.09, "HSE06": -0.03, "PBEsol": 0.03}, {"member": "bare anatase TiO₂(101)", "note": "2p3/2 of surface Ti bonded to 5 O, and to O of the species", "r²SCAN": 0.05, "HSE06": 0.03, "PBEsol": 0.04}, {"member": "bare Cu₂O(111)", "note": "2p3/2 of surface Cu bonded to O, and to O of the species; its own record has a doubt; its sort is unchecked against measurements", "r²SCAN": 0.3, "HSE06": 0.31, "PBEsol": 0.28}, {"member": "bare wurtzite ZnO(10-10)", "note": "2p3/2 of surface Zn bonded to 3 O, and to O of the species", "r²SCAN": 0.2, "HSE06": 0.2}, {"member": "bare β-Ga₂O₃(010)", "note": "2p3/2 of surface Ga bonded to 3 O, and to O of the species; its sort is unchecked against measurements", "r²SCAN": -0.16, "HSE06": -0.18, "PBEsol": -0.1}, {"member": "bare monoclinic ZrO₂(-111)", "note": "3d5/2 of surface Zr bonded to 6 O, and to O of the species; its sort is unchecked against measurements", "r²SCAN": 0.05, "HSE06": 0.07, "PBEsol": 0.04}, {"member": "bare bixbyite In₂O₃(111)", "note": "3d5/2 of surface In bonded to 5 O, and to O of the species", "r²SCAN": -0.08, "HSE06": -0.08, "PBEsol": -0.05}, {"member": "bare monoclinic HfO₂(-111)", "note": "4f7/2 of surface Hf bonded to 6 O, and to O of the species; its sort is unchecked against measurements", "r²SCAN": 0.07, "HSE06": 0.09, "PBEsol": 0.06}]}]}